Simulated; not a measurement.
{"formula": "Na2CO3", "space_group": "P6_3/mmc", "property": "band gap", "method": {"name": "HSE06, without phonons or spin–orbit coupling, but for the values that name the coupling", "program": "dft"}, "notes": ["The remaining notes are on the crystal's structure and ground state.", "A real form can lie above another if it is made at high pressure or temperature. DFT can also misrank two forms, as r²SCAN puts rutile above anatase, and hcp Co above bcc."], "values": {"band_gap_eV": 5.13, "gap_type": "direct", "valence_top_at": "Γ", "conduction_bottom_at": "Γ", "least_direct_gap_eV": 5.13, "band_gap_with_spin_orbit_eV": 5.13}, "structure": {"cell": {"a": 5.216, "c": 6.132}, "sites": [["Na", "2a", 0, 0, 0], ["Na", "2c", "1/3", "2/3", 0.25], ["C", "2d", "1/3", "2/3", 0.75], ["O", "6h", 0.809, 0.618, 0.25]], "relaxed_in": "r²SCAN", "starting_structure": "a calculated one from the Materials Project"}, "ground_state": {"method": "r²SCAN", "program": "dft", "energy_above_hull_meV_per_atom": 27, "band_gap_eV": 3.98, "magnetic_order": "none"}, "notes_on_the_results": {"notes": ["Spin–orbit coupling doesn't change the gap in r²SCAN on this structure, and so is taken not to change HSE06's.", "The remaining notes are on the crystal's structure and ground state.", "The crystal lies 27 meV per atom above another structure of this formula, one built by analogy with a form of K₂CO₃, in space group P2_1/c."], "on_the_method": {"known_error": "In our tests on crystals other than halides to which it gave 4 to 6 eV, HSE06 missed 14 measured band gaps by 0.4 eV on average, nearly always too narrow, and 28 edges of absorption by as much, either way."}}, "run_times": {"this_property": ["HSE06 single point with band energies (12 atoms, 48 k-points, bands at 1 k-point): 12 s on 16 vCPUs (AMD EPYC).", "r²SCAN+SOC single point with band energies (12 atoms, 100 k-points, with a search for the band edges over many further k-points): 10 s on 16 vCPUs (AMD EPYC).", "Together these used 5.9 vCPU-minutes.", "Of these, the runs added for a study of the band edges with spin–orbit coupling (methods run: r²SCAN+SOC) used 2.7 vCPU-minutes.", "A calculation may also rest on runs that weren't added for it."]}}